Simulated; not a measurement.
{"step": "AlH(CH3)2* → Al(CH3)2* + H*", "covered_by": "CO*, 8 in the cell, or 8.5 a nm²", "face": "NiAl(110)", "about": "Part of a network of reactions for the thermal atomic layer deposition of NiAl on itself. The slab was cut from the crystal at rev-vdW-DF2's lattice (a = 2.881 Å), and is 6.2 Å thick, with its lowest 50% of atoms held and Al and Ni outermost. In rev-vdW-DF2 it had the lowest surface energy of 8 endings of 5 low-index faces that aren't polar, each in its smallest cell, at chemical potentials midway between those of the film's equilibria with its two neighbouring solids. In rev-vdW-DF2's tests of this slab with Cl, CO and an adatom, a finer k-mesh than the energies' moved an energy of adsorption by up to 0.02 eV (1.2%), a wider cell (where the site was the same) by 0.01 eV (1.1%), and more held layers by 0.04 eV (2.9%), where the percentages are of those energies' mean size.", "method": "Plane-wave PAW DFT in our DFT code. rev-vdW-DF2 made the structures and vibrations, from starts that learned potentials proposed, and r²SCAN+rVV10, optB88-vdW and RPBE are single points on those structures. optB88-vdW is close kin to rev-vdW-DF2, so their agreement shows little. RPBE has no dispersion, so it binds large fragments too weakly, to the slab and to each other. A star marks what is adsorbed. Energies are electronic, with no zero-point energy unless they say so. PET-MAD ran with D3 dispersion. The slab is Al32Ni32, with its lowest 32 atoms held, in a cell of 0.94 nm² by 25 Å, with a dipole correction. Its k-mesh is 2×2 shifted for structures and 3×3 for energies, which are extrapolated from a Gaussian smearing of 0.2 eV. Each energy had a search for lower electronic states. rev-vdW-DF2's also tested for a magnet, and the other methods have spin only where it found one. In a bond or a structure the slab's atoms are marked (s) and the layer's (l), and z is from the slab's highest atom under the layer alone. Atoms count as bonded within 1.22 times the sum of their covalent radii plus 0.1 Å, and hollows of different stacking aren't told apart. Wavenumbers are with the slab held still, so by the reduced mass the stretch of a bond to one of its atoms is too low, by up to about half where that atom is much the lighter. The layer is held still too, so the stretch of a heavy atom's bond to one of its light atoms can be several times too low. The layer's copies are spectators, and whatever the equation names is added to them. Every structure has that same count, which stay whole on the slab but are arranged anew, and its energy is taken against the layer alone, as its own search arranged it, which needn't be the lowest way. What is added can squeeze the spectators into the rest of a small cell, which can cost more than on a wide face at this coverage. Only a metal atom that is added, bare or in a complex, may bond to spectators, and not if one of its ligands is their like. Any other bond to one counts as another species, and so as another step. Whether such a layer would form, or last at a process's temperature, isn't tested here. Each reactant and product is at its lowest found, in a cell of its own with the whole layer. But AlH(CH3)2* was sought by landing the free molecule, so a lower form may lie behind a barrier. A path may pass through such a form, and the values still count from the given one.", "the_layer_alone_in_rev-vdW-DF2": {"copies_by_their_bonds": {"C to 1 Ni": 8}}, "search": "The learned potential PET-MAD began 18 scans and 40 guesses with the bonds half made, tried tops in 64 further arrangements of the spectators, and refined the lowest. DFT tried 3 of its lowest paths, and a lower one may exist. Moves between sites, of the spectators too, are taken to be faster than the step.", "known_errors": ["Against 15 barriers of small molecules on Ru, Rh, Ir and NiAl, derived from measurements (three are those of functionals that match molecular beams, one of them RPBE), the mean absolute error was 0.41 eV (46% of the mean size) in rev-vdW-DF2, 0.50 (55%) in r²SCAN+rVV10, 0.35 (39%) in optB88-vdW and 0.16 (18%) in RPBE. On average rev-vdW-DF2 put the 7 from the gas 0.56 eV (77%) too low, the 5 splittings on the surface 0.29 eV (31%) too low and the 3 recombinations 0.28 eV (22%) too high. In rev-vdW-DF2, 29 differences between them of over 0.2 eV (0.87 on average) were 58% off, and 86% had the right sign. So rev-vdW-DF2 missed our pass mark (0.2 eV and 25%, with differences under 50% off and 85% right in sign). RPBE met it. Trends between faces are barely tested. No measured case had a halogen, a precursor or a large ligand, or was on Mo or a silicide.", "In all 26 whole reactions that were checked against tabulated enthalpies (of metal halides, carbonyls and RuO₄), all four methods put the way from the gaseous precursor to the film too far uphill, by a mean 1.6 to 1.9 eV a molecule (47% to 57% of the mean size). Their spread doesn't show this error, and how it's shared among the steps is unknown.", "That check is of clean faces. Among spectators only two values were checked, water's binding among O on Ru and CO's barrier to burning among O on Rh (with 0.44 of a layer, against the measured 0.5), and the mean absolute error was 0.18 eV (20% of the mean size) in rev-vdW-DF2, 0.33 (37%) in r²SCAN+rVV10, 0.18 (21%) in optB88-vdW and 0.27 (30%) in RPBE. These are too few for a pass.", "A lower arrangement may exist. A fragment that is no step's reactant has seldom had such a start.", "Of 161 random states and tops on covered faces, a search twice as long from another seed found one lower by over 0.1 eV for 29 (18%), by 1.12 eV at most, and only a higher one for 25. It found one for 1 of the 2 that had none.", "In 14 random cases with no spin in the narrower cells, VASP's r²SCAN+rVV10 gave the saddles' heights over their two ends within 0.008 eV of this program's on average (1.0% of their mean size), and 0.04 eV at worst."], "outcome": "The top is a saddle that was converged on DFT's forces, with a negative curvature along its mode. DFT relaxations from its two sides gave the structures before and after it. Those could stop at 0.05 eV/Å, so either may be a shelf and no true minimum.", "top_above_the_reactants_eV": {"covered": {"rev-vdW-DF2": 0.24, "r²SCAN+rVV10": 0.22, "optB88-vdW": 0.28, "RPBE": 0.26, "range": "0.06 eV, 24% of their mean size (0.06 eV without RPBE)"}, "clean": {"rev-vdW-DF2": 0.06, "r²SCAN+rVV10": 0.05, "optB88-vdW": 0.08, "RPBE": 0.06}}, "top_above_the_free_molecule_eV": {"covered": {"rev-vdW-DF2": -0.65, "r²SCAN+rVV10": -0.79, "optB88-vdW": -0.75, "RPBE": 0.71, "range": "1.50 eV, 207% of their mean size (0.14 eV without RPBE)", "signs": "differ, but only by RPBE's"}, "clean": {"rev-vdW-DF2": -1.72, "r²SCAN+rVV10": -2.04, "optB88-vdW": -1.64, "RPBE": -1.01}}, "top_above_the_products_eV": {"covered": {"rev-vdW-DF2": 0.45, "r²SCAN+rVV10": 0.46, "optB88-vdW": 0.47, "RPBE": 0.77, "range": "0.32 eV, 60% of their mean size (0.02 eV without RPBE)"}, "clean": {"rev-vdW-DF2": 0.17, "r²SCAN+rVV10": 0.19, "optB88-vdW": 0.15, "RPBE": 0.17}}, "reaction_energy_eV": {"covered": {"rev-vdW-DF2": -0.21, "r²SCAN+rVV10": -0.24, "optB88-vdW": -0.19, "RPBE": -0.51, "range": "0.32 eV, 111% of their mean size (0.05 eV without RPBE)", "signs": "agree"}, "clean": {"rev-vdW-DF2": -0.1, "r²SCAN+rVV10": -0.14, "optB88-vdW": -0.07, "RPBE": -0.11}}, "rise_of_the_top_from_the_clean_face_eV": {"rev-vdW-DF2": 1.07, "r²SCAN+rVV10": 1.24, "optB88-vdW": 0.89, "RPBE": 1.72, "range": "0.83 eV, 67% of their mean size (0.35 eV without RPBE)", "signs": "agree"}, "rates": {"about": "By transition-state theory, at kT/h over the highest in free energy of the top and the two sides, with no tunnelling, diffusion or count of equivalent paths. Where two fragments meet, a constant is per site, and is to be multiplied by both coverages. The adsorbate's atoms vibrate harmonically on a rigid slab, with imaginary modes and those under 50 cm⁻¹ raised to that, which understates the entropy of what is loosely bound. They leave out the layer's own vibrations and the entropy of its arrangements.", "°C": [200, 300, 400], "forward": {"rev-vdW-DF2_zero_point_change_to_the_top_eV": -0.03, "rev-vdW-DF2_prefactor_over_the_top_at_300_°C_per_s": "2.0e+12", "log10_rate_constant_per_s": {"rev-vdW-DF2": [10.0, 10.4, 10.7], "r²SCAN+rVV10": [10.2, 10.6, 10.9], "optB88-vdW": [9.6, 10.1, 10.4], "RPBE": [9.8, 10.3, 10.6], "range": [0.6, 0.5, 0.5], "range_without_RPBE": [0.6, 0.5, 0.5]}}, "backward": {"rev-vdW-DF2_zero_point_change_to_the_top_eV": 0.0, "rev-vdW-DF2_prefactor_over_the_top_at_300_°C_per_s": "4.6e+11", "log10_rate_constant_per_s": {"rev-vdW-DF2": [7.0, 7.8, 8.3], "r²SCAN+rVV10": [6.8, 7.7, 8.2], "optB88-vdW": [6.7, 7.6, 8.2], "RPBE": [3.5, 4.9, 5.9], "range": [3.5, 2.9, 2.4], "range_without_RPBE": [0.3, 0.2, 0.1]}}, "from_the_gas": {"about": "Of an ideal gas that is trapped at every collision, and then either leaves or takes this step, on 15 sites a nm². It assumes a free way to where the path begins, which may be a ready hole in the layer, so the real chance may be orders of magnitude lower.", "collisions_per_site_and_s_at_10_Pa": [11000.0, 9600.0, 8900.0], "log10_chance_per_collision_if_the_way_in_is_free": {"rev-vdW-DF2": [-0.4, -1.2, -1.9], "r²SCAN+rVV10": [0.0, -0.3, -0.9], "optB88-vdW": [-0.1, -0.5, -1.2], "RPBE": [-14.7, -13.2, -12.1], "range": [14.7, 12.9, 11.2], "range_without_RPBE": [0.4, 0.9, 1.0]}}}, "in_rev-vdW-DF2": {"apart": {"AlH(CH3)2*": "H to 1 Al; Al to a spectator's O", "Al(CH3)2*": "it lies clear of the slab; Al to a spectator's O (×2)", "H*": "H to 2 Al and 1 Ni"}, "along_the_path": {"before": {"eV_against_the_top_on_the_structures_mesh": -0.06, "parting_Al1–H10_Å": 1.95, "bonded": "H to 1 Ni; Al to a spectator's O"}, "top": {"eV_against_the_top_on_the_structures_mesh": 0.0, "parting_Al1–H10_Å": 2.35, "bonded": "H to 1 Al and 1 Ni; Al to a spectator's O"}, "after": {"eV_against_the_top_on_the_structures_mesh": -0.74, "parting_Al1–H10_Å": 3.52, "bonded": "H to 2 Al and 1 Ni; Al to a spectator's O (×2)"}}, "at_the_top": {"bonds_to_the_slab_Å": {"H10–Ni(s)": [1.63], "H10–Al(s)": [1.91]}, "own_bonds_Å": {"Al1–C2": 1.95, "Al1–C6": 1.96}, "bader_charge_e": 0.34, "bader_charges_e": {"Al1": 2.28, "C2": -0.73, "C6": -0.73}, "work_function_eV": {"the_layer_alone": 5.56, "with_it": 5.0}, "wavenumbers_cm-1": "44i 93 102 141 172 196 212 241 312 468 571 596 616 670 703 733 881 1182 1190 1231 1394 1399 1403 1405 2930 2936 3002 3003 3027 3034", "to_the_nearest_spectators_Å": ["Al1–O(l) 1.83", "H9–O(l) 2.60", "H7–C(l) 2.95"], "structure_Å": "Al1 0.00 0.00 3.41; C2 0.55 1.31 4.74; H3 0.42 2.35 4.40; H4 1.59 1.20 5.06; H5 -0.11 1.19 5.62; C6 -1.81 -0.73 3.58; H7 -2.31 -1.11 2.69; H8 -1.78 -1.55 4.31; H9 -2.44 0.07 4.01; H10 -0.35 0.77 1.22; Al(s) -0.39 2.15 -0.10; Ni(s) 0.29 -0.13 0.03; O(l) 1.36 -0.87 2.55; O(l) -3.04 2.31 2.84; C(l) -4.87 -0.01 1.76"}}, "notes": ["AlH(CH3)2* is bound differently on the clean face (Al to 2 Al and 2 Ni; H to 1 Ni), so the two faces' values are of unlike states.", "Al(CH3)2* is bound differently on the clean face (Al to 2 Al and 2 Ni), so the two faces' values are of unlike states.", "The two faces' tops are bound in unlike ways, so their difference includes a change of path.", "In RPBE the reactant lies above the free molecule at this structure, so barriers and rates from that state mean little there."], "doubts": ["The barrier to getting through the layer from the gas has no estimate here, and may be what limits this step."], "run_times": ["a search for a fragment's layers with the learned potential PET-MAD (104 atoms): 2,151 s on 16 vCPUs (AMD EPYC).", "anneals by molecular dynamics, and relaxations with a learned potential, and not DFT (80 atoms): 96 s on one shared H100.", "relaxations with a learned potential, and not DFT (80 atoms): 1 s on one shared H100.", "rev-vdW-DF2 relaxation of a slab in our DFT code, 4 runs (80 atoms): 92 to 118 s each on 16 vCPUs (AMD EPYC).", "rev-vdW-DF2 single point on a slab in our DFT code, with a search for lower electronic states, 4 runs (80 to 90 atoms): 23 to 725 s each on 16 vCPUs (AMD EPYC, Intel Xeon).", "a search for a fragment's poses with the learned potential PET-MAD (74 atoms): 594 s on 16 vCPUs (AMD EPYC).", "a search for a step's saddles with the learned potential PET-MAD, 2 runs (74 to 90 atoms): 995 to 1,425 s each on 16 vCPUs (AMD EPYC, Intel Xeon).", "a search for a fragment's poses among spectators with the learned potential PET-MAD (90 atoms): 1,336 s on 16 vCPUs (Intel Xeon).", "rev-vdW-DF2 search for a saddle and its ends in our DFT code, with the learned potential PET-MAD choosing the steps (90 atoms): 1,129 s on 16 vCPUs (Intel Xeon).", "r²SCAN+rVV10 single point on a slab in our DFT code, with a search for lower electronic states, 2 runs (80 to 90 atoms): 125 to 148 s each on 16 vCPUs (AMD EPYC).", "optB88-vdW single point on a slab in our DFT code, with a search for lower electronic states, 2 runs (80 to 90 atoms): 31 to 68 s each on 16 vCPUs (AMD EPYC, Intel Xeon).", "RPBE single point on a slab in our DFT code, with a search for lower electronic states, 2 runs (80 to 90 atoms): 49 to 90 s each on 16 vCPUs (Intel Xeon).", "rev-vdW-DF2 force constants of an adsorbate by finite differences in our DFT code, 2 runs (90 atoms): 452 to 688 s each on 16 vCPUs (AMD EPYC, Intel Xeon)."]}